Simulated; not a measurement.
{"formula": "Cu2ZrTeSe2", "space_group": "C2/m", "property": "infrared spectrum", "method": {"name": "r²SCAN, from the harmonic vibrations at Γ and the Born charges", "program": "dft", "known_error": "In our tests of r²SCAN on 200 measured infrared and Raman lines of 41 crystals, half of the frequencies were within 1.6% and nine in ten within 7%, soft ones worst, but no intensity was compared with a measurement."}, "notes": ["By symmetry, the optical modes are 12Ag + 6Bg, seen in Raman spectra alone; and 5Au + 10Bu, seen in infrared spectra alone.", "Only a few kinds of bond are examined in naming a mode's motion, so it may also stretch others.", "The lines are at their harmonic, transverse frequencies. Stability away from Γ wasn't calculated. Intensities are areas, averaged over directions and for a mole of the formula as it's written. A relative one has the largest as 100, and is null where symmetry forbids the line. Brackets give the direction of the field that is absorbed. Only the main shares of the kinetic energy are given.", "The values leave out spin–orbit coupling.", "The remaining notes are on the crystal's structure and ground state.", "r²SCAN puts Cu's and Ag's filled d levels too high, so such a compound's gap is typically 0.6 to 1.1 eV too narrow, and can close."], "caution": "Some of these results are doubtful; see the notes after them.", "structure": {"cell": {"a": 19.928, "b": 3.979, "c": 7.238, "beta": 100.6}, "sites": [["Cu", "4i", 0.0475, 0, 0.1553], ["Cu", "4i", 0.2877, 0, 0.5779], ["Zr", "4i", 0.3598, 0, 0.9583], ["Te", "4i", 0.2505, 0, 0.2188], ["Se", "4i", 0.077, 0, 0.8388], ["Se", "4i", 0.4124, 0, 0.662]], "relaxed_in": "r²SCAN", "starting_structure": "a calculated one from the Open Quantum Materials Database"}, "values": {"infrared_active_lines": 15, "strongest_line_cm-1": null}, "ground_state": {"method": "r²SCAN", "program": "dft", "energy_above_hull_meV_per_atom": 24, "magnetic_order": "none"}, "notes_on_the_results": {"notes": ["In r²SCAN the gap is only 0.24 eV, under the 0.3 eV that we ask of an infrared spectrum. So the spectrum's numbers are only as calculated, and none but the number of lines counts as a value.", "The Born charges, as means over directions and each element's atoms, are 0.59 for Cu, 3.92 for Zr, −2.07 for Te and −1.51 for Se. A line's dipole needn't follow from the mean Born charges, since their principal values run from 0.17 to 1.04 for Cu, from 2.62 to 6.11 for Zr, from −3.08 to −1.40 for Te and from −3.35 to −0.62 for Se."]}, "run_times": {"this_property": ["r²SCAN DFPT Γ-point phonons, permittivity and Born charges with their ground state (12 atoms, 150 k-points, 600-point k-mesh for the density and further k-points of its own for the field's response): 7.2 min on 16 vCPUs (Intel Xeon)."]}}